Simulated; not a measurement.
{"formula": "SrVMoO6", "space_group": "P1", "property": "magnetic ground state among collinear orders", "method": {"name": "r²SCAN+U (U = 1 eV on V and 2.7 eV on Mo)", "program": "dft", "known_error": "On oxides and halides with a U in our tests, it told rightly whether a magnet has a net moment or is an antiferromagnet in 158 of 184, missed measured ordered moments by 0.3 μB on average, and gave an order to 10 of 11 that really have none. Its competing phases and elements may have used any of our builds. Put on one zero, their energies agreed within 0.13 meV per atom in nine of ten, but about one magnetic run in fifty ended in another state."}, "notes": ["The moments are spins alone, and a site's is that within a sphere whose radius is about 0.4 of its atom's shortest bond.", "A label such as O2 counts that element's sites, in the structure's order.", "A U can give moments to a compound with one d electron that really has none, as it does the metal SrVO₃, and VO₂, whose ions really pair."], "caution": "Some of these results are doubtful; see the notes after them.", "values": {"magnetic_order": "ferromagnetic", "kind_of_order_is_decided_in_this_method": false, "net_moment_μB_per_formula_unit": 1.0, "magnetisation_T": 0.095, "site_moments_μB": {"V": 0.73, "O2": -0.06}, "list_of_orders": [{"order": "parallel spins", "energy_meV_per_magnetic_atom": 0}, {"order": "spins opposed in none of the V–V pairs at 5.07 Å, none at 5.12 Å and all at 5.34 Å", "energy_meV_per_magnetic_atom": 0.2}, {"order": "spins opposed in half of the V–V pairs at 5.07 Å, none at 5.12 Å and none at 5.34 Å", "energy_meV_per_magnetic_atom": 1.0}, {"order": "spins opposed in none of the V–V pairs at 5.07 Å, all at 5.12 Å and none at 5.34 Å", "energy_meV_per_magnetic_atom": 1.2}, {"order": "spins opposed in all of the V–V pairs at 5.07 Å, all at 5.12 Å and none at 5.34 Å", "energy_meV_per_magnetic_atom": 1.7}]}, "structure": {"cell": {"a": 5.067, "b": 5.121, "c": 5.338, "alpha": 90.75, "beta": 91.43, "gamma": 118.07}, "sites": [["Sr", "1a", 0, 0, 0], ["V", "1a", 0.3291, 0.6701, 0.4457], ["Mo", "1a", 0.6563, 0.317, 0.5235], ["O", "1a", 0.0035, 0.3673, 0.678], ["O", "1a", 0.0034, 0.6081, 0.284], ["O", "1a", 0.3802, 0.0017, 0.6888], ["O", "1a", 0.4078, 0.3837, 0.2757], ["O", "1a", 0.6221, 0.6167, 0.6872], ["O", "1a", 0.6173, -0.0036, 0.2845]], "relaxed_in": "r²SCAN+U (U = 1 eV on V and 2.7 eV on Mo)", "starting_structure": "a calculated one from the Alexandria database"}, "ground_state": {"method": "r²SCAN+U", "program": "dft", "energy_above_hull_meV_per_atom": 94}, "notes_on_the_results": {"notes": ["By their coarse meshes of k-points, the list's energies can be several meV off.", "The magnetic order is undecided, since the lowest states are too close to rank with confidence. One of them has opposed spins and no net moment, and the values are for another.", "This is the lowest state found from ten collinear starts. The list's distances and energies, per V, are from rougher runs with fewer k-points, on the structure relaxed from parallel spins. With the full k-points, and relaxed only where that promised a gain, the best other state lies 0.2 meV per V higher. In the rougher runs, an opposed order at +1.2 meV per V has a gap in r²SCAN+U that is 0.15 eV wider than parallel spins'. The list leaves out further states, from +1.2 up.", "The electrons with a U may settle in several states, and this is the lowest that a search found in this cell."]}}